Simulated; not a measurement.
{"formula": "Zr2CrCoIr2Al2", "space_group": "P-4m2", "property": "magnetic moments under pressure", "method": {"name": "r²SCAN, from cells of slightly less and more volume with the shape and atoms relaxed, at 0 K", "program": "dft", "known_error": "In our tests of r²SCAN on three strongly magnetic metals, the net moment's fall with pressure was within 12% of the measured one in two of them, but three times too small in YFe₂, and in 29 crystals whose d ln m/d ln V was 1 or more, another meta-GGA found no magnetic order in half, and typically differed by a factor of two in the rest."}, "notes": ["The values leave out spin–orbit coupling.", "The remaining notes are on the crystal's structure and ground state.", "r²SCAN puts the magnetic metals Cr, Fe and Co too low in energy beside many of their compounds, so one that has been made can seem unstable, most of all where that element is among its competing phases.", "r²SCAN can give a metal moments that are too large, or that the real one lacks, and can choose the wrong order."], "values": {"log_moment_slope_with_log_volume": 1.12, "hydrostatic_bulk_modulus_GPa": 169}, "structure": {"cell": {"a": 4.418, "c": 6.367}, "sites": [["Zr", "2g", 0, 0.5, 0.2561], ["Cr", "1a", 0, 0, 0], ["Co", "1c", 0.5, 0.5, 0.5], ["Ir", "1b", 0.5, 0.5, 0], ["Ir", "1d", 0, 0, 0.5], ["Al", "2g", 0, 0.5, 0.7391]], "relaxed_in": "r²SCAN", "starting_structure": "a calculated one from the Open Quantum Materials Database"}, "ground_state": {"method": "r²SCAN", "program": "dft", "energy_above_hull_meV_per_atom": 45, "magnetic_order": "ferrimagnetic"}, "notes_on_the_results": {"notes": ["With 2% less and more volume (steps of 0.02 in ln V), and the shape and atoms relaxed, in the same magnetic order, the pressure changes by +3.51 and −3.25 GPa, which is a bulk modulus of 169 GPa. Each 1% of volume changes a by 0.27% and c by 0.47%.", "The integral of the spin density's size, which is 0.74 μB per atom, changes by −2.38% when squeezed and by +2.11% when stretched, so d ln m/d ln V is 1.12. The net moment changes by −0.084 and +0.078 μB per formula unit."]}, "run_times": {"this_property": ["r²SCAN relaxation in a fixed cell, 7 runs (8 atoms, 720 k-points, spin-polarised): from 9 s (1 step) to 75 s (3 steps) on 16 vCPUs, summing to 4.6 min."]}}